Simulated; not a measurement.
{"formula": "CsMnI2Cl", "space_group": "P4/mmm", "property": "relaxed structure and formation energy", "method": {"name": "r²SCAN+U+rVV10 (U = 1.7 eV on Mn)", "program": "our DFT code", "known_error": "On oxides and halides with a U in our tests, it missed measured formation enthalpies by 0.03 eV per atom and volumes by 2% on average. Its competing phases and elements may have used any of our builds. Put on one zero, their energies agreed within 0.13 meV per atom in nine of ten, but about one magnetic run in fifty ended in another state."}, "notes": ["A learned potential took the relaxation's first steps, and DFT finished it. No distortion of lower symmetry was looked for, except any that an order of spins or orbitals brings, so the crystal may be unstable against one.", "The values with spin–orbit coupling rest on a further run, with no atom moved and the spins started along c. All the others leave it out. In our tests on six compounds, our DFT code and VASP differed by 0.01 eV per atom on average in the coupling's effect on the formation energy.", "The hull is built from a list of measured and predicted phases of these elements, in the same method. Most of those were relaxed by a learned potential and then loosely by DFT, which in a few left the potential's cell as it was.", "The energies of the metals with a U, and of O₂, F₂ and Cl₂, each have a shift that is fitted to measured formation enthalpies.", "The formation energy is relative to bcc Cs, Mn's fitted energy, solid I₂ and Cl₂'s fitted energy.", "Our list of phases has no other structure of this formula, so none was compared.", "Its gap is called direct or indirect in the zone of the magnetic cell, which is twice as large as the crystal's primitive cell and folds its bands.", "In our tests on five chlorides and bromides, the gap in r²SCAN with a U was up to 1.5 eV too narrow.", "With spin–orbit coupling a gap in r²SCAN+U+rVV10 is usually too narrow, so it needn't be nearer the real one than the gap without.", "r²SCAN+U+rVV10 can choose the wrong magnetic order, or give one to a crystal that really has none."], "caution": "Some of these results are doubtful; see the notes after them.", "values": {"formation_energy_eV_per_atom": -1.451, "energy_above_hull_meV_per_atom": 48, "band_gap_eV": 2.73, "gap_is_direct": true, "least_direct_gap_eV": 2.73, "density_g_per_cm3": 4.57, "volume_Å3_per_atom": 34.66, "magnetic_order": "antiferromagnetic", "kind_of_order_is_decided_in_this_method": true, "net_moment_μB_per_formula_unit": 0.0, "formation_energy_with_spin_orbit_eV_per_atom": -1.44, "band_gap_with_spin_orbit_eV": 2.57, "dimensions_of_bonding": 3, "is_polar": false, "nearest_neighbours_Å": {"Mn–Cl": 2.5, "Mn–I": 2.94, "Cs–I": 3.86}, "neighbours": {"Cs": "8 I at 3.86 Å and 4 Cl at 4.16 Å [CsI₈Cl₄ cuboctahedron]", "Mn": "2 Cl at 2.50 Å (180° apart) and 4 I at 2.94 Å [MnCl₂I₄ octahedron]", "I": "2 Mn at 2.94 Å (180° apart) and 4 Cs at 3.86 Å", "Cl": "2 Mn at 2.50 Å (180° apart) and 4 Cs at 4.16 Å"}, "lowest_mixture_of_other_formulas": [{"formula": "CsMnI3", "space_group": "P6_3/mmc", "share_of_atoms": 0.667, "formation_energy_eV_per_atom": -1.257, "structure_is_from": "the Materials Project"}, {"formula": "CsMnCl3", "space_group": "R-3m", "share_of_atoms": 0.333, "formation_energy_eV_per_atom": -1.982, "structure_is_from": "the Materials Project"}], "energy_above_that_mixture_meV_per_atom": 48}, "structure": {"cell": {"a": 5.887, "c": 5}, "sites": [["Cs", "1a", 0, 0, 0], ["Mn", "1d", 0.5, 0.5, 0.5], ["I", "2e", 0, 0.5, 0.5], ["Cl", "1c", 0.5, 0.5, 0]], "relaxed_in": "r²SCAN+U+rVV10 (U = 1.7 eV on Mn)", "before_relaxation": {"source": "a calculated one from the Alexandria database", "space_group": "I4cm", "cell": {"a": 7.739, "c": 13.257}, "sites": [["Cs", "4b", 0.5, 0, 0], ["Mn", "4a", 0, 0, 0.1974], ["I", "8c", 0.1986, 0.6986, 0.2524], ["Cl", "4a", 0, 0, 0.022]]}}, "notes_on_the_results": {"notes": ["The crystal's relaxation moved far from the starting structure.", "The crystal's relaxation began in space group I4cm with 10 atoms in the primitive cell, and ended within 0.03 Å of the higher symmetry of space group P4/mmm.", "Through its 4 I and 2 Cl, Mn shares corners with 6 Mn (Mn–Cl/I–Mn 180°). That count leaves out Cs.", "Occupations of the d shells' natural orbitals, out of 1 for each spin, with U = 1.7 eV on Mn: Mn, majority 1.00 × 3, 0.99 × 2 and minority 0.11, 0.10, 0.03 × 2, 0.02."]}, "run_times": {"relaxation_and_ground_state": ["The learned potential PET-OMat, first guess at the structure, which DFT may not use (10 atoms): 8 s on 4 vCPUs (AMD EPYC).", "Our DFT code, r²SCAN+U+rVV10 single point, 12 runs (spin-polarised): from 24 s (10 atoms, 16 k-points, light settings) to 48 s (10 atoms, 75 k-points, light settings) on 4 vCPUs (Intel Xeon), summing to 7.0 min.", "Our DFT code, r²SCAN+U+rVV10 single point, 4 runs (20 atoms, spin-polarised, light settings): from 12 s (16 k-points) to 23 s (32 k-points) on 16 vCPUs (Intel Xeon), summing to 74 s.", "Our DFT code, r²SCAN+U+rVV10 relaxation, 4 runs (10 atoms, spin-polarised): from 13 s (3×3×3 k-mesh, 6 steps) to 36 s (3×3×3 k-mesh, 11 steps) on 16 vCPUs (Intel Xeon), summing to 82 s.", "Our DFT code, r²SCAN+U+rVV10 single point with band energies, 2 runs (10 atoms, 5×5×5 k-mesh, spin-polarised): 9 s (bands at 8 k-points) and 15 s (bands at 29 k-points) on 16 vCPUs (Intel Xeon).", "Our DFT code, r²SCAN+U+rVV10 single point with band energies (10 atoms, 16 k-points, bands at 7 k-points, spin-polarised): 24 s on 4 vCPUs (Intel Xeon).", "Our DFT code, r²SCAN+U+rVV10+SOC single point with band energies, 2 runs (10 atoms, 16 k-points): 10 s (bands at 7 k-points) and 27 s (with a search for the band edges over many further k-points) on 16 vCPUs (Intel Xeon).", "Together these used 88 vCPU-minutes."]}}